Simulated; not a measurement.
{"formula": "YSc4Al5", "space_group": "P4/mmm", "property": "Bader charges", "method": {"name": "r²SCAN, with Bader's analysis of the density", "program": "our DFT code", "known_error": "In our tests on over 100 crystals, our DFT code's and VASP's mean charges of an element differed by 0.01 e in the median, and by about 0.3 e at most, in perchlorates, where our DFT code's match a calculation with all the electrons."}, "notes": ["Sites are numbered by element in the order of the structure's list, and are given only where an element's atoms differ by 0.05 e or more.", "A Bader charge is not an oxidation state: in a salt it's usually smaller, and in an alloy it also counts how the atoms share the space.", "Our own script averages the atoms' charges, and gives any maximum of the density on a bond between two like atoms of a non-metal or metalloid to those atoms.", "Electrons between the atoms, as in an electride, count as an atom's unless the density has a maximum there."], "values": {"mean_charges_e": {"Y": 1.29, "Sc": 1.28, "Al": -1.29}, "charges_of_unlike_sites_e": {"Al1": -1.28, "Al2": -1.32, "Al3": -1.25}, "mean_basin_volumes_Å3": {"Y": 17.4, "Sc": 12.7, "Al": 26.3}}, "structure": {"cell": {"a": 3.424, "c": 17.028}, "sites": [["Y", "1a", 0, 0, 0], ["Sc", "2g", 0, 0, 0.2098], ["Sc", "2g", 0, 0, 0.4034], ["Al", "1d", 0.5, 0.5, 0.5], ["Al", "2h", 0.5, 0.5, 0.1146], ["Al", "2h", 0.5, 0.5, 0.3067]], "relaxed_in": "r²SCAN", "starting_structure": "a calculated one from the Alexandria database"}, "ground_state": {"method": "r²SCAN", "program": "our DFT code", "energy_above_hull_meV_per_atom": 21, "magnetic_order": "none"}, "run_times": {"this_property": ["Our DFT code, r²SCAN single point with Bader charges (10 atoms, 400 k-points): 20 s on 4 vCPUs (AMD EPYC)."]}}